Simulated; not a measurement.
{"series": "Ions by the loss of NH2 from Co(NH2)X, in the gas", "what_changes": "the ligand X", "about": "These values are gathered from the members' own records, and the series may have further members that aren't given here. A pair of members is compared in the methods that have both. The methods disagree on it if two put it in opposite orders, each by more than any stated margin, and it's otherwise too close to tell if one is within that margin. Signs are counted likewise. A percentage is null where the mean size is within the margin. Agreement between methods doesn't show that they're right.", "quantities": [{"quantity": "the threshold at 0 K of dissociative attachment, with the electron on what is lost, in eV", "methods_and_checks": ["A threshold is the least energy that an electron has to bring for the parts at rest, with no barrier or resonance calculated, and a negative one means that the step gives out energy. Single points in PySCF, in a triple-zeta basis with diffuse functions (quadruple zeta for CCSD(T)), on ωB97X-D3(BJ) structures, with a shared spin–orbit shift and, unless the value is vertical, zero-point energy. A member may never have been made. Each ion has the lowest form that any start reached. Other isomers weren't searched for, and may lie lower. Thresholds of attachment aren't checked against measurements."], "members": [{"member": "e⁻ + CoF(NH2) → CoF + NH2⁻ (X = F)", "note": "The methods disagree on the spin of CoF: the quintet is lower in B2GP-PLYP-D3(BJ), by up to 0.10 eV. The relaxed CoF is taken as the triplet in every method. In r²SCAN-D4, CoF(NH2) slid away from the electronic state that it started in. Its own record has more doubts.", "ωB97M-V": 2.77, "PBE0-D3(BJ)": 2.99, "r²SCAN-D4": 3.05, "B2GP-PLYP-D3(BJ)": 3.03, "CCSD(T)": 2.98}, {"member": "e⁻ + CoCl(NH2) → CoCl + NH2⁻ (X = Cl)", "note": "In r²SCAN-D4 and B2GP-PLYP-D3(BJ), CoCl(NH2) slid away from the electronic state that it started in. In the reference determinant of CCSD(T), CoCl is a mixture of spins (⟨S²⟩ is 2.62, against 2.00 for a pure triplet), which makes CCSD(T) and B2GP-PLYP-D3(BJ) less sure. Its own record has more doubts.", "ωB97M-V": 2.61, "PBE0-D3(BJ)": 2.84, "r²SCAN-D4": 2.87, "B2GP-PLYP-D3(BJ)": 3.1, "CCSD(T)": 2.89}, {"member": "e⁻ + Co(NH2)2 → Co(NH2) + NH2⁻ (X = NH2, amido)", "note": "In ωB97M-V, Co(NH2) is a mixture of spins (⟨S²⟩ is 2.20, against 2.00 for a pure triplet), and no energy is corrected for that.", "ωB97M-V": 2.79, "PBE0-D3(BJ)": 3.0, "r²SCAN-D4": 2.92, "B2GP-PLYP-D3(BJ)": 3.11, "CCSD(T)": 2.98}, {"member": "e⁻ + Co(NH2)(iPr-amd) → Co(iPr-amd) + NH2⁻ (X = iPr-amd, N,N'-diisopropylacetamidinato)", "note": "In the reference determinant of B2GP-PLYP-D3(BJ), Co(iPr-amd) is a mixture of spins (⟨S²⟩ is 2.98, against 2.00 for a pure triplet), which makes B2GP-PLYP-D3(BJ) less sure. In B2GP-PLYP-D3(BJ), Co(iPr-amd) slid away from the electronic state that it started in.", "ωB97M-V": 2.98, "PBE0-D3(BJ)": 3.11, "r²SCAN-D4": 3.08, "B2GP-PLYP-D3(BJ)": 3.37}], "agreement": {"margin": 0.05, "all methods": {"on_each_member's_sign": {"agree": 4, "disagree": 0}, "on_each_pair's_order": {"agree": 2, "disagree": 2, "too_close_to_tell": 2}}, "PBE0-D3(BJ) against ωB97M-V": {"on_each_member's_sign": {"agree": 4, "disagree": 0}, "on_each_pair's_order": {"agree": 5, "disagree": 0, "too_close_to_tell": 1}, "mean_difference": 0.198, "mean_absolute_difference_as_percent_of_the_mean_size": 7.1, "mean_absolute_difference_in_changes_between_members_as_percent_of_their_mean_size": 27.4}, "r²SCAN-D4 against ωB97M-V": {"on_each_member's_sign": {"agree": 4, "disagree": 0}, "on_each_pair's_order": {"agree": 3, "disagree": 0, "too_close_to_tell": 3}, "mean_difference": 0.193, "mean_absolute_difference_as_percent_of_the_mean_size": 6.9, "mean_absolute_difference_in_changes_between_members_as_percent_of_their_mean_size": 59.3}, "B2GP-PLYP-D3(BJ) against ωB97M-V": {"on_each_member's_sign": {"agree": 4, "disagree": 0}, "on_each_pair's_order": {"agree": 3, "disagree": 1, "too_close_to_tell": 2}, "mean_difference": 0.365, "mean_absolute_difference_as_percent_of_the_mean_size": 13.1, "mean_absolute_difference_in_changes_between_members_as_percent_of_their_mean_size": 67.3}, "CCSD(T) against ωB97M-V": {"on_each_member's_sign": {"agree": 3, "disagree": 0}, "on_each_pair's_order": {"agree": 2, "disagree": 0, "too_close_to_tell": 1}, "mean_difference": 0.227, "mean_absolute_difference_as_percent_of_the_mean_size": 8.3, "mean_absolute_difference_in_changes_between_members_as_percent_of_their_mean_size": 50.0}}}, {"quantity": "the threshold at 0 K of dissociative ionisation, in eV", "methods_and_checks": ["A threshold is the least energy that an electron has to bring for the parts at rest, with no barrier or resonance calculated, and a negative one means that the step gives out energy. Single points in PySCF, in a triple-zeta basis with diffuse functions (quadruple zeta for CCSD(T)), on ωB97X-D3(BJ) structures, with a shared spin–orbit shift and, unless the value is vertical, zero-point energy. A member may never have been made. Each ion has the lowest form that any start reached. Other isomers weren't searched for, and may lie lower. The check that follows covers only the members that are marked as within it. On 16 measured thresholds of dissociative ionisation (of halomethanes, three hydrides and three carbonyls), ωB97M-V is off by a mean of 0.25 eV (2.1%), which passes the limit of 3% that was set beforehand, as do its trends."], "members": [{"member": "e⁻ + CoF(NH2) → CoF⁺ + NH2 + 2 e⁻ (X = F)", "note": "In r²SCAN-D4, CoF(NH2) slid away from the electronic state that it started in.", "ωB97M-V": 12.15, "PBE0-D3(BJ)": 12.16, "r²SCAN-D4": 12.38, "B2GP-PLYP-D3(BJ)": 12.15, "CCSD(T)": 12.27}, {"member": "e⁻ + CoCl(NH2) → CoCl⁺ + NH2 + 2 e⁻ (X = Cl)", "note": "In r²SCAN-D4 and B2GP-PLYP-D3(BJ), CoCl(NH2) slid away from the electronic state that it started in.", "ωB97M-V": 12.02, "PBE0-D3(BJ)": 11.97, "r²SCAN-D4": 12.1, "B2GP-PLYP-D3(BJ)": 12.01, "CCSD(T)": 12.16}, {"member": "e⁻ + Co(NH2)2 → Co(NH2)⁺ + NH2 + 2 e⁻ (X = NH2, amido)", "ωB97M-V": 10.78, "PBE0-D3(BJ)": 10.72, "r²SCAN-D4": 10.71, "B2GP-PLYP-D3(BJ)": 10.87, "CCSD(T)": 10.96}, {"member": "e⁻ + Co(NH2)(iPr-amd) → Co(iPr-amd)⁺ + NH2 + 2 e⁻ (X = iPr-amd, N,N'-diisopropylacetamidinato)", "ωB97M-V": 9.5, "PBE0-D3(BJ)": 9.35, "r²SCAN-D4": 9.35, "B2GP-PLYP-D3(BJ)": 9.46}], "agreement": {"margin": 0.05, "all methods": {"on_each_member's_sign": {"agree": 4, "disagree": 0}, "on_each_pair's_order": {"agree": 6, "disagree": 0}}, "PBE0-D3(BJ) against ωB97M-V": {"on_each_member's_sign": {"agree": 4, "disagree": 0}, "on_each_pair's_order": {"agree": 6, "disagree": 0}, "mean_difference": -0.0625, "mean_absolute_difference_as_percent_of_the_mean_size": 0.6, "mean_absolute_difference_in_changes_between_members_as_percent_of_their_mean_size": 5.3}, "r²SCAN-D4 against ωB97M-V": {"on_each_member's_sign": {"agree": 4, "disagree": 0}, "on_each_pair's_order": {"agree": 6, "disagree": 0}, "mean_difference": 0.0225, "mean_absolute_difference_as_percent_of_the_mean_size": 1.2, "mean_absolute_difference_in_changes_between_members_as_percent_of_their_mean_size": 14.0}, "B2GP-PLYP-D3(BJ) against ωB97M-V": {"on_each_member's_sign": {"agree": 4, "disagree": 0}, "on_each_pair's_order": {"agree": 6, "disagree": 0}, "mean_difference": 0.01, "mean_absolute_difference_as_percent_of_the_mean_size": 0.3, "mean_absolute_difference_in_changes_between_members_as_percent_of_their_mean_size": 4.4}, "CCSD(T) against ωB97M-V": {"on_each_member's_sign": {"agree": 3, "disagree": 0}, "on_each_pair's_order": {"agree": 3, "disagree": 0}, "mean_difference": 0.147, "mean_absolute_difference_as_percent_of_the_mean_size": 1.3, "mean_absolute_difference_in_changes_between_members_as_percent_of_their_mean_size": 4.4}}}, {"quantity": "the threshold at 0 K of dissociative attachment, with the electron on what remains, in eV", "methods_and_checks": ["A threshold is the least energy that an electron has to bring for the parts at rest, with no barrier or resonance calculated, and a negative one means that the step gives out energy. Single points in PySCF, in a triple-zeta basis with diffuse functions (quadruple zeta for CCSD(T)), on ωB97X-D3(BJ) structures, with a shared spin–orbit shift and, unless the value is vertical, zero-point energy. A member may never have been made. Each ion has the lowest form that any start reached. Other isomers weren't searched for, and may lie lower. Thresholds of attachment aren't checked against measurements."], "members": [{"member": "e⁻ + CoF(NH2) → CoF⁻ + NH2 (X = F)", "note": "In r²SCAN-D4, CoF(NH2) slid away from the electronic state that it started in.", "ωB97M-V": 2.03, "PBE0-D3(BJ)": 2.05, "r²SCAN-D4": 2.05, "B2GP-PLYP-D3(BJ)": 2.1, "CCSD(T)": 2.11}, {"member": "e⁻ + CoCl(NH2) → CoCl⁻ + NH2 (X = Cl)", "note": "In r²SCAN-D4 and B2GP-PLYP-D3(BJ), CoCl(NH2) slid away from the electronic state that it started in.", "ωB97M-V": 1.92, "PBE0-D3(BJ)": 1.92, "r²SCAN-D4": 1.84, "B2GP-PLYP-D3(BJ)": 2.05, "CCSD(T)": 2.03}, {"member": "e⁻ + Co(NH2)2 → Co(NH2)⁻ + NH2 (X = NH2, amido)", "ωB97M-V": 2.61, "PBE0-D3(BJ)": 2.6, "r²SCAN-D4": 2.47, "B2GP-PLYP-D3(BJ)": 2.72, "CCSD(T)": 2.65}, {"member": "e⁻ + Co(NH2)(iPr-amd) → Co(iPr-amd)⁻ + NH2 (X = iPr-amd, N,N'-diisopropylacetamidinato)", "note": "The methods disagree on the spin of Co(iPr-amd)⁻: the doublet is lower in B2GP-PLYP-D3(BJ), by up to 0.10 eV. The relaxed Co(iPr-amd)⁻ is taken as the quartet in every method.", "ωB97M-V": 3.24, "PBE0-D3(BJ)": 3.15, "r²SCAN-D4": 2.98, "B2GP-PLYP-D3(BJ)": 3.38}], "agreement": {"margin": 0.05, "all methods": {"on_each_member's_sign": {"agree": 4, "disagree": 0}, "on_each_pair's_order": {"agree": 5, "disagree": 0, "too_close_to_tell": 1}}, "PBE0-D3(BJ) against ωB97M-V": {"on_each_member's_sign": {"agree": 4, "disagree": 0}, "on_each_pair's_order": {"agree": 6, "disagree": 0}, "mean_difference": -0.02, "mean_absolute_difference_as_percent_of_the_mean_size": 1.2, "mean_absolute_difference_in_changes_between_members_as_percent_of_their_mean_size": 7.5}, "r²SCAN-D4 against ωB97M-V": {"on_each_member's_sign": {"agree": 4, "disagree": 0}, "on_each_pair's_order": {"agree": 6, "disagree": 0}, "mean_difference": -0.115, "mean_absolute_difference_as_percent_of_the_mean_size": 5.1, "mean_absolute_difference_in_changes_between_members_as_percent_of_their_mean_size": 19.8}, "B2GP-PLYP-D3(BJ) against ωB97M-V": {"on_each_member's_sign": {"agree": 4, "disagree": 0}, "on_each_pair's_order": {"agree": 5, "disagree": 0, "too_close_to_tell": 1}, "mean_difference": 0.113, "mean_absolute_difference_as_percent_of_the_mean_size": 4.6, "mean_absolute_difference_in_changes_between_members_as_percent_of_their_mean_size": 5.1}, "CCSD(T) against ωB97M-V": {"on_each_member's_sign": {"agree": 3, "disagree": 0}, "on_each_pair's_order": {"agree": 3, "disagree": 0}, "mean_difference": 0.0767, "mean_absolute_difference_as_percent_of_the_mean_size": 3.5, "mean_absolute_difference_in_changes_between_members_as_percent_of_their_mean_size": 10.1}}}]}